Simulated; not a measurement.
{"formula": "AcPtBr", "space_group": "P-3m1", "property": "relaxed structure and formation energy", "method": {"name": "r²SCAN+rVV10", "program": "our DFT code", "known_error": "On layered crystals in our tests, it missed measured formation enthalpies by 0.08 eV per atom and volumes by 1.9% on average."}, "notes": ["The values with spin–orbit coupling rest on a further run, with no atom moved. All the others leave it out. In our tests on six compounds, our DFT code and VASP differed by 0.01 eV per atom on average in the coupling's effect on the formation energy.", "The hull is built from a list of measured and predicted phases of these elements, in the same method. Most of those were relaxed by a learned potential and then loosely by DFT, which in a few left the potential's cell as it was.", "In our tests the cohesive energies of 22 transition metals missed by 0.4 eV per atom on average, and a compound carries its elements' errors in proportion.", "The formation energy is relative to fcc Pt, fcc Ac and solid Br₂.", "Our list of phases has no other structure of this formula, so none was compared.", "Actinium has no stable isotope, so this crystal is radioactive.", "In our tests on compounds of Rh, Ir, Pd, Pt or Au with oxygen or a halogen, the gap in r²SCAN+rVV10 was typically 30 to 50% narrower than HSE06's, which may itself be too wide."], "values": {"formation_energy_eV_per_atom": -1.649, "energy_above_hull_meV_per_atom": 54, "cohesive_energy_eV_per_atom": 5.46, "band_gap_eV": 1.11, "gap_is_direct": false, "least_direct_gap_eV": 1.26, "density_g_per_cm3": 8.82, "volume_Å3_per_atom": 31.49, "magnetic_order": "none", "formation_energy_with_spin_orbit_eV_per_atom": -1.622, "band_gap_with_spin_orbit_eV": 1.07, "least_direct_gap_with_spin_orbit_eV": 1.21, "dimensions_of_bonding": 2, "is_polar": false, "nearest_neighbours_Å": {"Pt–Pt": 2.7, "Pt–Ac": 3.06, "Ac–Br": 3.22}, "neighbours": {"Pt": "3 Pt at 2.70 Å and 6 Ac (3 at 3.06 and 3 at 3.54 Å)", "Ac": "6 Pt (3 at 3.06 and 3 at 3.54 Å), 3 Br at 3.22 Å and 1 Ac at 4.05 Å", "Br": "3 Ac at 3.22 Å [BrAc₃ trigonal pyramid]"}, "lowest_mixture_of_other_formulas": [{"formula": "AcBr3", "space_group": "P6_3/m", "share_of_atoms": 0.444, "formation_energy_eV_per_atom": -2.394, "structure_is_from": "the Materials Project"}, {"formula": "Ac7Pt16", "space_group": "I-42m", "share_of_atoms": 0.284, "formation_energy_eV_per_atom": -1.084, "structure_is_by_analogy": true}, {"formula": "AcPt", "space_group": "Fm-3m", "share_of_atoms": 0.272, "formation_energy_eV_per_atom": -1.22, "structure_is_from": "OQMD"}], "energy_above_that_mixture_meV_per_atom": 54}, "structure": {"cell": {"a": 4.484, "c": 10.852}, "sites": [["Pt", "2d", "1/3", "2/3", 0.0358], ["Ac", "2c", 0, 0, 0.1867], ["Br", "2d", "1/3", "2/3", 0.6361]], "relaxed_in": "r²SCAN+rVV10", "before_relaxation": {"source": "a calculated one from the Alexandria database", "space_group": "C2/m", "cell": {"a": 7.86, "b": 4.54, "c": 11.492, "beta": 91.41}, "sites": [["Pt", "4i", 0.1655, 0, 0.4669], ["Ac", "4i", 0.4936, 0, 0.3242], ["Br", "4i", 0.179, 0, 0.8431]]}}, "notes_on_the_results": {"notes": ["DFT reaches this structure both by itself and after a learned potential has taken the relaxation's first steps. No distortion of lower symmetry was looked for, except any that an order of spins or orbitals brings, so the crystal may be unstable against one.", "The crystal's relaxation began in space group C2/m with 6 atoms in the primitive cell, and ended within 0.03 Å of the higher symmetry of space group P-3m1.", "Through its 3 Br, Ac shares corners with 6 Ac (Ac–Br–Ac 88°). That count leaves out Pt.", "The strongest bonds, judged by their lengths, form layers, and the shortest contact between those is Br–Br at 3.93 Å.", "No moments survive from a start with parallel spins.", "The band gap is indirect, from a point near k = (0.18, 0.18, 0.05) to K. The least direct gap lies at a point near k = (0, 0.33, 0.35). Here k is in the reciprocal axes of the conventional cell."]}, "run_times": {"relaxation_and_ground_state": ["The learned potential PET-MAD, first guess at the structure, which DFT may not use (6 atoms): 14 s on 4 vCPUs (AMD EPYC).", "Our DFT code, r²SCAN+rVV10 single point, 3 runs (6 atoms): from 15 s (30 k-points) to 65 s (50 k-points, spin-polarised) on 4 vCPUs (Intel Xeon), summing to 2.3 min.", "Our DFT code, r²SCAN+rVV10 relaxation, 2 runs (6 atoms): 8 s (225 k-points, 2 steps) and 44 s (192 k-points, 11 steps) on 16 vCPUs (AMD EPYC).", "Our DFT code, r²SCAN+rVV10 relaxation, 2 runs (6 atoms): 64 s (32 k-points, 5 steps) and 2.2 min (30 k-points, 7 steps) on 4 vCPUs (Intel Xeon).", "Our DFT code, r²SCAN+rVV10 single point with band energies, 4 runs (6 atoms, 50 k-points): from 22 s (bands at 45 k-points) to 27 s (bands at 80 k-points) on 4 vCPUs (Intel Xeon), summing to 98 s.", "Our DFT code, r²SCAN+rVV10+SOC single point with band energies (6 atoms, 30 k-points, bands at 15 k-points): 15 s on 16 vCPUs (AMD EPYC).", "Together these used 48 vCPU-minutes."]}}